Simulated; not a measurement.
{"formula": "AgSeS5", "space_group": "P-1", "property": "effective masses", "method": {"name": "r²SCAN+rVV10 without spin–orbit coupling or phonons, as the bare bands' conductivity masses, averaged over each edge's carriers at 300 K", "program": "The DFT code and BoltzTraP2 26.3.1", "known_error": "In our tests against HSE06 with spin–orbit coupling, r²SCAN's mean masses were 8% off for the electrons of 12 semiconductors and 13% off for the holes of nine, which were mostly too light."}, "notes": ["A carrier's mass is the harmonic mean over directions.", "The distance to the next band is the least at one k-point, among the states within 0.1 eV of the edge.", "Coordinates of k are in the reciprocal axes of the conventional cell.", "The remaining notes are on the crystal's structure and ground state.", "r²SCAN+rVV10 puts Cu's and Ag's filled d levels too high, so such a compound's gap is typically 0.6 to 1.1 eV too narrow, and can close."], "caution": "The crystal's structure or ground state is in some doubt; see the notes after the results.", "structure": {"cell": {"a": 5.549, "b": 7.191, "c": 10.143, "alpha": 113.85, "beta": 99.77, "gamma": 94.29}, "sites": [["Ag", "1a", 0, 0, 0], ["Ag", "1e", 0.5, 0.5, 0], ["Se", "2i", 0.0684, 0.2748, 0.9052], ["S", "2i", 0.0965, 0.0769, 0.673], ["S", "2i", 0.2879, 0.4654, 0.6116], ["S", "2i", 0.3899, 0.0714, 0.1763], ["S", "2i", 0.4048, 0.2236, 0.6512], ["S", "2i", 0.3462, 0.714, 0.818]], "relaxed_in": "r²SCAN+rVV10", "starting_structure": "a calculated one from the Alexandria database"}, "values": {"electron_mass_mₑ": 1.2, "electron_masses_by_direction_mₑ": {"at 3° from [110]": 0.46, "at 25° from [1−1−1]": 3.5, "at 12° from [101]": 6.4}, "electron_density_of_states_mass_mₑ": 3.0, "effective_density_of_conduction_states_at_300_K_per_cm3": 1.3e+20, "conduction_bottom_at": "near k = (0.36, 0.11, −0.59)", "distance_to_the_next_conduction_band_eV": 1.42, "hole_mass_mₑ": 1.3, "hole_masses_by_direction_mₑ": {"at 3° from [110]": 0.53, "at 13° from [101]": 4.5, "at 10° from [1−1−1]": 6.7}, "hole_density_of_states_mass_mₑ": 3.1, "effective_density_of_valence_states_at_300_K_per_cm3": 1.4e+20, "valence_top_at": "zone-boundary point k = (0.5, 0, −0.5)", "distance_to_the_next_valence_band_eV": 0.2}, "ground_state": {"method": "r²SCAN+rVV10", "program": "dft", "energy_above_hull_meV_per_atom": 120, "magnetic_order": "none"}, "notes_on_the_results": {"notes": ["The conduction band comes within 0.02 eV of its bottom at the zone-boundary point k = (0.5, 0, −0.5) too.", "The remaining notes are on the crystal's structure and ground state.", "The crystal's relaxation moved far from the starting structure."]}, "run_times": {"this_property": ["r²SCAN+rVV10 single point with band energies, 6 runs (14 atoms, 72 k-points): from 7 s (bands at 1 k-point) to 23 s (bands at 320 k-points) on 16 vCPUs (AMD EPYC), summing to 95 s.", "BoltzTraP2, band interpolation and Boltzmann transport (14 atoms, 5 bands, 589 irreducible k-points): 9 s on 4 vCPUs (AMD EPYC).", "Together these used 26 vCPU-minutes."]}}